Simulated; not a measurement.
{"formula": "CrNiPt3", "space_group": "Cmcm", "property": "Bader charges", "method": {"name": "r²SCAN, with Bader's analysis of the density", "program": "our DFT code", "known_error": "In our tests on over 100 crystals, our DFT code's and VASP's mean charges of an element differed by 0.01 e in the median, and by about 0.3 e at most, in perchlorates, where our DFT code's match a calculation with all the electrons."}, "notes": ["Sites are numbered by element in the order of the structure's list, and are given only where an element's atoms differ by 0.05 e or more.", "A Bader charge is not an oxidation state: in a salt it's usually smaller, and in an alloy it also counts how the atoms share the space.", "Our own script averages the atoms' charges, and gives any maximum of the density on a bond between two like atoms of a non-metal or metalloid to those atoms.", "Electrons between the atoms, as in an electride, count as an atom's unless the density has a maximum there.", "The values leave out spin–orbit coupling.", "The remaining notes are on the crystal's structure and ground state.", "r²SCAN puts the magnetic metals Cr, Fe and Co too low in energy beside many of their compounds, so one that has been made can seem unstable, most of all where that element is among its competing phases.", "r²SCAN can give a metal moments that are too large, or that the real one lacks, and can choose the wrong order."], "structure": {"cell": {"a": 3.858, "b": 18.879, "c": 3.844}, "sites": [["Cr", "4c", 0, 0.1521, 0.25], ["Ni", "4c", 0, 0.3486, 0.25], ["Pt", "4c", 0, 0.5553, 0.25], ["Pt", "4c", 0, 0.7501, 0.25], ["Pt", "4c", 0, 0.9429, 0.25]], "relaxed_in": "r²SCAN", "starting_structure": "a calculated one from the Alexandria database"}, "values": {"mean_charges_e": {"Cr": 1.15, "Ni": 0.31, "Pt": -0.49}, "charges_of_unlike_sites_e": {"Pt1": -0.37, "Pt2": -0.69, "Pt3": -0.4}, "mean_basin_volumes_Å3": {"Cr": 9.3, "Ni": 10.3, "Pt": 16.8}}, "ground_state": {"method": "r²SCAN", "program": "our DFT code", "energy_above_hull_meV_per_atom": 26, "magnetic_order": "antiferromagnetic"}, "run_times": {"this_property": ["Our DFT code, r²SCAN single point with Bader charges (20 atoms, 320 k-points, spin-polarised): 70 s on 16 vCPUs (AMD EPYC)."]}}